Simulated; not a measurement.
{"formula": "ZnAl2Se4", "space_group": "I-42m", "property": "elastic stiffness", "method": {"name": "r²SCAN, from the stresses under strains of about 1% with the atoms relaxed, at 0 K", "program": "dft", "known_error": "In our tests of r²SCAN on semiconductors and insulators without moments, the bulk modulus was typically 6% from the measured one (167 crystals), and the shear modulus 4%, mostly too high (57)."}, "notes": ["The constants are the independent ones, in Voigt's notation, with x along a and y in the plane of a and b.", "The first three moduli are a polycrystal's, as Hill's means of Reuss's and Voigt's bounds, and they give the sound speeds and the Debye temperature. The hydrostatic bulk modulus is a single crystal's, in the limit of zero pressure. The minimum conductivity is Cahill's estimate of what vibrations alone would carry in the same solid fully disordered, at high temperature, and isn't the crystal's.", "An elastically stable crystal can still have unstable vibrations.", "The remaining notes are on the crystal's structure and ground state.", "The gap in r²SCAN is typically 20 to 30% too narrow, by our tests."], "caution": "The crystal's structure or ground state is in some doubt; see the notes after the results.", "structure": {"cell": {"a": 5.453, "c": 11.308}, "sites": [["Zn", "2a", 0, 0, 0], ["Al", "4d", 0, 0.5, 0.25], ["Se", "8i", 0.2369, 0.2369, 0.3775]], "relaxed_in": "r²SCAN", "starting_structure": "a calculated one from the Alexandria database"}, "values": {"bulk_modulus_GPa": 46.3, "shear_modulus_GPa": 27.3, "young_modulus_GPa": 68.5, "poisson_ratio": 0.25, "elastically_stable": true, "elastic_constants_GPa": {"C11": 70.4, "C12": 43.7, "C13": 30.7, "C33": 67.3, "C44": 33.8, "C66": 48.0}, "density_g_per_cm3": 4.3, "hydrostatic_bulk_modulus_GPa": 46.1, "bulk_modulus_bounds_GPa": [46.1, 46.5], "shear_modulus_bounds_GPa": [24.6, 30.0], "universal_anisotropy_index": 1.1, "bulk_over_shear_modulus": 1.69, "young_moduli_along_x_y_z_GPa": [40.8, 40.8, 50.8], "linear_compressibilities_along_x_y_z_per_TPa": [6.32, 6.32, 9.1], "longitudinal_sound_speed_km_per_s": 4.39, "transverse_sound_speed_km_per_s": 2.52, "mean_sound_speed_km_per_s": 2.8, "debye_temperature_K": 289, "minimum_lattice_thermal_conductivity_W_per_m_K": 0.63}, "measured": ["Measured on ZnAl2Se4 (defect chalcopyrite, I-4): bulk modulus 43.7 GPa (second-order Birch-Murnaghan fit, high-pressure X-ray diffraction).", "Measured on ZnAl2Se4 (I-4): density 4.37 g/cm³ (direct experimental density, not x-ray).", "Measured on ZnAl2Se4 (chalcopyrite type, I-4): density 4.37 g/cm³."], "ground_state": {"method": "r²SCAN", "program": "dft", "energy_above_hull_meV_per_atom": 9, "magnetic_order": "none"}, "notes_on_the_results": {"notes": ["The remaining notes are on the crystal's structure and ground state.", "The crystal lies 9 meV per atom above another structure of this formula, a measured one (COD 1537366) in space group I-4."]}, "run_times": {"this_property": ["r²SCAN relaxation in a fixed cell for the elastic constants, 2 runs (7 atoms, 147 k-points, 4 steps): 17 to 27 s each on 16 vCPUs (Intel Xeon).", "r²SCAN relaxation in a fixed cell for the elastic constants, 3 runs (7 atoms, 147 k-points): from 19 s (2 steps) to 58 s (4 steps) on 4 vCPUs (Intel Xeon), summing to 2.0 min.", "Together these used 20 vCPU-minutes."]}}